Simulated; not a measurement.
{"title": "A matched pair for the selective deposition of Mo: MoO₂Cl₂, with Si(nPr)(OMe)₃ as the inhibitor, on Mo(110) and on Ta₂O₅", "precursor": "MoO₂Cl₂ [dichlorodioxomolybdenum]", "inhibitor": "Si(nPr)(OMe)₃ [trimethoxy(propyl)silane]", "co-reactant": "H₂ [hydrogen]", "series": ["Selective deposition: MoO₂Cl₂ [dichlorodioxomolybdenum], after each inhibitor, on two surfaces. The first is bare Mo(110), and the second is amorphous Ta₂O₅ with 4.7 OH per nm²", "Selective deposition: MoO₂Cl₂ [dichlorodioxomolybdenum], after Si(nPr)(OMe)₃ [trimethoxy(propyl)silane], on two surfaces. The first is bare Mo(110), and the second is each member in turn"], "method": "Plane-wave PAW DFT, on periodic slabs. Learned potentials quenched any glass and proposed the poses and paths, and r²SCAN+rVV10 refined the lowest, so it gives the structures, bond lengths and charges. The other functionals' energies are single points on those structures, with hybrids only where the slab has a gap. A lower pose or path may exist, and only a few sorts of first reaction were searched. On a layer those were up to three sorts at what is left of the surface, and one attack on the inhibitor.", "known_errors": "Such calculations failed our test of whether they predict a measured selectivity. A kinetic rule, which we fixed beforehand, turned their energies into a call of growth on one surface, on the other, or with no selectivity. It was right for 22 of 50 published cases (44%), where always saying “no selectivity” is right for 25. Of the 25 selective cases it got 6 and had 3 backwards, and it called 9 of the other 25 selective. Where all the functionals agreed it was right for 19 of 38. On 24 further cases it got 11, as does that same guess. This tests the slabs, the energies and that rule together, and says nothing of any one energy's accuracy. The simpler comparisons of rates that are given here weren't tested themselves, and neither they nor the methods' agreement should be read as a forecast of whether or where a film grows. Each surface is one small, ideal patch, which is taken to stay as it is. A rate is that of the most reactive site that was found, however scarce, so a face with few such sites can seem as reactive as one with many. Steps, grain boundaries, dirt, later reactions, the precursor's decomposition in the gas and the growth of nuclei are left out, so a ratio of first steps' rates isn't a film's selectivity. This method's transition states missed our check against measurements: r²SCAN+rVV10 put 18 of 19, mostly of small molecules on silicon and metals, lower against the gas than experiments do, and was off by 0.38 eV on average (76% of their mean size, or 3.7 decades in a rate at 250 °C), and rev-vdW-DF2 by 0.30 eV (59%). A second check judged r²SCAN+rVV10's mean errors by pass marks that we fixed beforehand. Its measurements are mostly of small molecules, and its desorptions mostly of weakly bound ones, near 200 K. The 55 free-energy barriers to desorption from metals were 22% off, mostly too high, which passes, but is no better than guessing one value for all (rev-vdW-DF2 was 30% off, mostly too low, and misses). Without Au and Ag r²SCAN+rVV10's error is 32%, which would miss. The 31 on bare oxides and graphite were 18% off, which passes (rev-vdW-DF2 was 29% off, and misses). The 20 prefactors of desorption were 1.5 decades off, mostly too high, which only just passes, but is no better than guessing one value for all. The 16 free-energy barriers to a first reaction on metals were 26% off, mostly too low, which misses (rev-vdW-DF2 was 26% off, mostly too low, and misses). The 14 free-energy barriers to a layer's decomposition on metals were 51% off, mostly too high, which misses, and is no better than guessing one value for all (rev-vdW-DF2 was 50% off, and misses). The worst was four times too high, in a perfect layer that left its fragments no free site, and 3 more layers gave no value. The 10 chances that a precursor reacts at a collision were 4.2 decades off, too high in 8, which misses, and is no better than guessing one value for all (rev-vdW-DF2 was 4.0 decades off, too high in 8, and misses). About half of those references are our estimates from the dose that saturates a face, whereas the calculation is for its best site. The 12 chances that H₂ or CH₄ reacts at a collision with a metal were 1.6 decades off, too high in 12, which passes (rev-vdW-DF2 was 1.0 decades off, too high in 10, and passes). The 43 full layers' densities were 27% off, which misses. On metals the outcome was right for 42 of 43 molecules that react on heating, and 18 of 27 that leave whole, which misses. Another 5 of its slowest cases hadn't ended. No rate was checked for a precursor of Mo, Ru or Hf, on a native oxide, or for any precursor on a layer. The Ta₂O₅ slab isn't in its lowest form. The values here count from the slab as it was prepared, unless they say otherwise.", "definitions": "Energies are electronic ones, in eV, with no zero-point term. A binding energy, a top and a reaction energy count from the surface and the molecule apart, and are negative where they lie lower. A reaction's top is its highest saddle, or what stands in for one, and its products may lie higher still. Its barrier is that top above the whole molecule's bound state, as it's given. No barrier was searched between that state and the gas or a path's start, so the desorption barrier is taken as the binding's size. A reaction's values are those of the site where its path was followed, and its product may lie lower at another. A table of the fastest reaction's rates takes each method's own fastest at each temperature. Where an earlier saddle is given, though, it does lie between the gas and the bound state, and the top is the highest after it. But on a layer each reaction's way in from the gas was followed too, and gives the top where it's the harder step. A layer's loss counts from the intact layer, with any co-reactant apart. It's that of one of the better-held molecules, so a weaker one may go sooner, and the last ones later. A method that has no value for it is given r²SCAN+rVV10's in the fates. Those and the uptakes are a freshly dosed layer's, before any co-reactant. A star marks what is bound to the surface, and ·H a molecule or ligand that has taken up a hydrogen.", "rates": {"about": "Rates are by transition-state theory, from each named method's energies on r²SCAN+rVV10's structures, with a value for each temperature. The spread is the range of the methods' logarithms. rev-vdW-DF2 and optB88-vdW are close kin, so their agreement shows little. Gases are ideal, with their translation, rigid rotation, symmetry number and spin. Calculated vibrations are r²SCAN+rVV10's harmonic ones, of the whole molecule and of the surface's light atoms that it engages. A small imaginary one counts as real, and any under 50 cm⁻¹ is raised to that. Vibrations from the clean face are r²SCAN+rVV10's harmonic ones for the same sort of state without the inhibitor, so they leave out any entropy that crowding takes. Estimated vibrations come from a rule of ours, which turns a gas's rigid motions into soft vibrations and is fitted to calculated ones, so their prefactors are only typical ones. On 919 calculated states, most of them outside that fit, it misses the free energy's thermal part by 12% on average (about 13-fold in a rate at 280 °C), and by far more with bulky ligands, so it's shifted to match a like calculated state where there is one. Every site is taken to cover 0.2 nm², to match the calculated one, to ignore its neighbours and to trap each molecule that strikes it while it's empty. Desorption follows from that by detailed balance. Where an earlier saddle lies between the gas and the bound molecule, desorption has to cross that too. “At once” marks a constant over kT/h, about 10¹³ s⁻¹, where this theory fails and no spread is given. A reaction's rate is how fast an unreacted site is converted for good, if that were its only reaction. A product can fall back until its by-product leaves, or until a further step uses it up, which is assumed to take a second. Only the time that a site spends unreacted is counted, so a rate can exceed that step's. A reaction with no barrier, whose product lies below the bound molecule, is taken straight from the gas, with no wait as that molecule, so its rate is an upper limit. A layer's group that leaves as a molecule counts as lost only once it's in the gas. An H atom that splits off an arriving molecule on a metal is assumed not to return. The rate includes the wait for a molecule, so it can't exceed the collisions, and methods that all reach that limit may still differ on the barrier. Tunnelling, other conformers and a weakly bound molecule's free gliding are left out, so the spread isn't the whole error. These are single steps on an ideal face, and not rates of growth.", "celsius": [250, 400, 550], "pressures_Pa": {"precursor": 10, "inhibitor": 100, "co-reactant": 100}}, "surfaces": {"Mo(110)": {"is": "bare Mo(110)", "work_function_eV": {"r²SCAN+rVV10": 4.74}}, "Ta₂O₅": {"is": "amorphous Ta₂O₅ with 4.7 OH per nm²", "note": "This is one patch of 1.3 nm² of one glass, whose sites differ from each other and from other patches'.", "slab's_band_edges_from_the_vacuum_eV": {"r²SCAN+rVV10": {"highest_filled": -6.63, "lowest_empty": -2.87}, "HSE06-D3(BJ)": {"highest_filled": -7.41, "lowest_empty": -2.54}}}}, "precursor_on_the_clean_surfaces": {"Mo(110)": {"cell": "1.12 nm², 64 atoms before the gas, 3×3 k-points and 540 eV", "doubts": ["Some of these results are doubtful; see the notes after them."], "whole_molecule": {"held_by": "4 bonds between its Mo and the face's Mo, 4 bonds between its O and the face's Mo and 5 bonds between its Cl and the face's Mo", "shortest_distances_Å": {"its Mo to the face's Mo": 2.39, "its O to the face's Mo": 1.91, "its Cl to the face's Mo": 2.51}, "its_most_stretched_bond": "Mo–Cl, by 27%", "bader_charge_of_the_bound_molecule_e": -2.42, "binding_energy_eV": {"r²SCAN+rVV10": -5.06, "rev-vdW-DF2": -4.54, "optB88-vdW": -4.52, "spread": "0.54 eV (11%)"}, "vibrations": "calculated"}, "fastest_reaction_by_r²SCAN+rVV10_at_400_C": {"equation": "MoO₂Cl₂ → MoO₂Cl* + Cl*", "doubts": ["Some of these results are doubtful; see the notes after them."], "sort": "scission of its Mo–Cl bond", "bader_charge_of_the_gas's_atoms_at_its_end_e": -2.71, "vibrations": "calculated", "notes_on_the_results": {"doubts": ["No barrier was found on the path to its product, so its rate is an upper limit.", "Its reaction energy is that of a lower form of the product, to which no way was calculated."]}}, "other_reactions": [{"equation": "MoO₂Cl₂ → MoOCl* + O* + Cl*, in which further bonds part too", "doubts": ["Some of these results are doubtful; see the notes after them."], "notes_on_the_results": {"doubts": ["Another proposed path, which might be lower, came to nothing in DFT.", "One of its bonds parts where no saddle was located, so its saddle is that of another stage.", "Bonds other than its own changed too, and the energies include that."]}}], "notes_on_the_results": {"doubts": ["The bound molecule has a bond far longer than in the gas (Mo–Cl, by 27%), so it's only loosely called whole.", "The single point of the bound molecule has a force of 0.18 eV/Å, where the run that made its structure had 0.02. That run had no spin, and the single point has moments."]}}}, "inhibitor_on_the_clean_surfaces": {"Mo(110)": {"cell": "1.12 nm², 64 atoms before the gas, 3×3 k-points and 540 eV", "doubts": ["Some of these results are doubtful; see the notes after them."], "whole_molecule": {"held_by": "2 bonds between its Si and the face's Mo and 4 bonds between its O and the face's Mo", "shortest_distances_Å": {"its Si to the face's Mo": 2.6, "its O to the face's Mo": 2.15}, "its_most_stretched_bond": "Si–O, by 22%", "bader_charge_of_the_bound_molecule_e": -0.93, "binding_energy_eV": {"r²SCAN+rVV10": -2.03, "rev-vdW-DF2": -1.76, "optB88-vdW": -1.78, "spread": "0.27 eV (13%)"}, "vibrations": "calculated", "desorption": {"log10_prefactor_per_second_at_400_C": 21.2, "log10_rate_constant_per_second": {"r²SCAN+rVV10": [2.4, 6.6, 9.3], "rev-vdW-DF2": [5.0, 8.6, 10.9], "optB88-vdW": [4.8, 8.5, 10.8], "spread": [2.6, 2.0, 1.6]}}}, "fastest_reaction_by_r²SCAN+rVV10_at_400_C": {"equation": "Si(nPr)(OMe)₃ → SiC₅H₁₃O₂* + CH₂O* + H*, in which further bonds part too", "doubts": ["Some of these results are doubtful; see the notes after them."], "sort": "scission of one of its C–H bonds", "lengths_at_its_top_Å": {"C–H, parting": 1.49}, "bader_charge_of_the_gas's_atoms_at_its_end_e": -1.97, "reaction_energy_eV": {"r²SCAN+rVV10": -3.41, "rev-vdW-DF2": -3.03, "optB88-vdW": -2.95, "spread": "0.46 eV (13%)"}, "vibrations": "calculated and estimated", "log10_prefactor_per_second_at_400_C": 13.3, "notes_on_the_results": {"doubts": ["Bonds other than its own changed too, and the energies include that.", "Its reaction energy is that of a lower form of the product, to which no way was calculated."]}}, "other_reactions": [{"equation": "Si(nPr)(OMe)₃ → Si(nPr)(OMe)₂* + OMe*", "doubts": ["Some of these results are doubtful; see the notes after them."], "r²SCAN+rVV10": {"reaction_energy_eV": -3.01}, "notes_on_the_results": {"doubts": ["Another proposed path, which might be lower, came to nothing in DFT.", "Its reaction energy is that of a lower form of the product, to which no way was calculated."]}}], "notes_on_the_results": {"doubts": ["The bound molecule has a bond far longer than in the gas (Si–O, by 22%), so it's only loosely called whole."]}}}, "inhibitor_layers": {"Mo(110)": {"form": "a layer of SiC₅H₁₃O₂ and CH₂O from Si(nPr)(OMe)₃, held by Si–Mo and O–Mo bonds (Si(nPr)(OMe)₃ → SiC₅H₁₃O₂* + CH₂O* + ½ H₂)", "doubts": ["Some of these results are doubtful; see the notes after them."], "molecules_in_the_cell": 3, "molecules_per_nm2": 2.0, "height_Å": 6.0, "bonds_to_the_face_of_its_largest_fragment": {"Si–Mo": {"for_each_molecule": 1.0, "mean_Å": 2.5}, "O–Mo": {"for_each_molecule": 1.7, "mean_Å": 2.25}}, "share_of_the_face_hidden_from_above": 0.97, "widest_opening_from_above_Å": 0.8, "widest_opening_with_one_missing_Å": 4.0, "energy_of_adding_the_first_eV": {"r²SCAN+rVV10": -2.9, "rev-vdW-DF2": -2.66, "optB88-vdW": -2.62, "spread": "0.28 eV (10%)"}, "loss_by_heat": {"equation": "C₅H₁₃O₂Si* → C₃H₇* + C₂H₆O₂Si*", "doubts": ["Some of these results are doubtful; see the notes after them."], "reaction_energy_eV": {"r²SCAN+rVV10": 0.28, "rev-vdW-DF2": 0.32, "optB88-vdW": 0.47, "spread": "0.19 eV (68%)"}, "vibrations": "calculated and estimated", "log10_rate_of_crossing_its_top_per_molecule_per_second": {"r²SCAN+rVV10": [5.1, 6.9, 8.1], "rev-vdW-DF2": [5.3, 7.1, 8.2], "optB88-vdW": [4.3, 6.2, 7.5], "spread": [1.0, 0.9, 0.7]}, "notes_on_the_results": {"doubts": ["By r²SCAN+rVV10 at 400 °C its product mostly falls back, so its rate of crossing is an upper limit on its decomposing by this path.", "A stretch of its way has no located saddle, and a higher one may lie there.", "In C₅H₁₃O₂Si* → C₃H₇* + C₂H₆O₂Si* nothing was followed to the gas. Its products lie where the path ended, which may be far above their lowest places. So the molecule may decompose nearly as fast as it crosses that top.", "Its molecules also rest on the face by a fully bonded N, O or S. Scissions at that atom weren't searched, so the layer may go far sooner than this."]}}, "loss_by_H₂": {"equation": "C₅H₁₃O₂Si* + H₂ → C₅H₁₄O₂Si + H*", "doubts": ["An estimate of a top's vibrations is raised by 0.07 eV at 500 K, which is the median excess of the calculated ones in like losses.", "Some of these results are doubtful; see the notes after them."], "reaction_energy_with_the_by_product_in_the_gas_eV": {"r²SCAN+rVV10": 1.07, "rev-vdW-DF2": 1.0, "optB88-vdW": 1.25, "spread": "0.25 eV (23%)"}, "vibrations": "calculated and estimated", "log10_rate_per_molecule_per_second": {"r²SCAN+rVV10": [-6.3, -3.9, -2.4], "rev-vdW-DF2": [-6.1, -3.8, -2.3], "optB88-vdW": [-6.0, -3.7, -2.2], "spread": [0.3, 0.2, 0.2]}, "notes_on_the_results": {"doubts": ["Its top has no imaginary vibration among the atoms that were moved, so it's very flat, or needs more of the face to move.", "Its saddle is very loose, or another motion's.", "A path with a saddle 1.15 eV lower was passed over, for its poorer product or its other stages.", "The layer is crowded, in that its weakest molecule gains 1.0 eV less than a lone one in r²SCAN+rVV10. Any one molecule's loss can relieve that, so a fast loss may only thin the layer."]}}, "notes_on_the_results": {"doubts": ["A lone molecule's first product reacted further as DFT relaxed it, and the layer is of what it became. In a crowded layer that might not happen.", "The program warned of the cell with 4 molecules (density in vacuum)."]}}, "Ta₂O₅": {"form": "a layer of SiC₅H₁₃O₂ from Si(nPr)(OMe)₃, held by Si–O bonds, in place of some of the face's H (Si(nPr)(OMe)₃ + H* → SiC₅H₁₃O₂* + CH₄O)", "molecules_in_the_cell": 2, "molecules_per_nm2": 1.6, "height_Å": 3.6, "bonds_to_the_face": {"Si–O": {"for_each_molecule": 1.0, "mean_Å": 1.62}}, "hydrogen_bonds": {"the face's O–H to its O": {"for_each_molecule": 1.5, "mean_Å": 1.76}}, "share_of_the_face_hidden_from_above": 0.65, "widest_opening_from_above_Å": 4.7, "widest_opening_with_one_missing_Å": 7.3, "face's_protons_left_in_the_cell": {"O–H": 4}, "energy_of_adding_the_first_eV": {"r²SCAN+rVV10": -1.3, "rev-vdW-DF2": -1.21, "optB88-vdW": -1.46, "HSE06-D3(BJ)": -1.56, "ωB97M-V": -1.37, "spread": "0.35 eV (27%)"}, "loss_by_heat": {"equation": "C₅H₁₃O₃Si* + H* → C₅H₁₄O₃Si", "doubts": ["Some of these results are doubtful; see the notes after them."], "vibrations": "calculated", "log10_rate_per_molecule_per_second": {"r²SCAN+rVV10": [-1.2, 2.0, 3.9], "rev-vdW-DF2": [-0.8, 2.1, 3.9], "optB88-vdW": [-2.7, 1.9, 3.8], "HSE06-D3(BJ)": [-2.8, 0.7, 2.8], "ωB97M-V": [-2.3, 1.8, 3.7], "spread": [2.0, 1.4, 1.1]}, "notes_on_the_results": {"doubts": ["A stretch of its way has no located saddle, and a higher one may lie there.", "The layer is crowded, in that its weakest molecule gains 0.3 eV less than a lone one in r²SCAN+rVV10. Any one molecule's loss can relieve that, so a fast loss may only thin the layer."]}}, "loss_by_H₂": {"equation": "C₅H₁₃O₃Si* + H₂ → C₅H₁₄O₃Si + H*", "doubts": ["Some of these results are doubtful; see the notes after them."], "vibrations": "calculated and estimated", "log10_rate_per_molecule_per_second": {"r²SCAN+rVV10": [-17.6, -11.3, -7.8], "rev-vdW-DF2": [-16.0, -10.4, -7.6], "optB88-vdW": [-20.2, -13.3, -9.0], "HSE06-D3(BJ)": [-18.6, -12.1, -8.0], "ωB97M-V": [-17.6, -11.4, -8.0], "spread": [4.2, 2.9, 1.4]}, "notes_on_the_results": {"doubts": ["The layer is crowded, in that its weakest molecule gains 0.3 eV less than a lone one in r²SCAN+rVV10. Any one molecule's loss can relieve that, so a fast loss may only thin the layer."]}}}}, "precursor_on_a_full_layer": {"Mo(110)": {"note": "These take the layer as given, though r²SCAN+rVV10 doesn't show it to stay at 250 or 400 or 550 °C.", "cell": "1.54 nm², with 163 atoms in the slab and its layer, 2×2 k-points and a cutoff of 540 eV", "doubts": ["Some of these results are doubtful; see the notes after them."], "not_searched": ["The products of scission of its Mo–O bond didn't keep their bonds as DFT relaxed them."], "whole_molecule": {"held_by": "the charge that it has traded with the surface, with no bond or hydrogen bond, going by distances", "shortest_distances_Å": {"its Mo to an inhibitor's H": 3.06}, "height_of_its_Mo_above_the_undisturbed_layer's_highest_heavy_atom_Å": 0.1, "bader_charge_of_the_bound_molecule_e": -0.6, "binding_energy_eV": {"r²SCAN+rVV10": -1.1, "rev-vdW-DF2": -0.94, "optB88-vdW": -1.18, "spread": "0.24 eV (22%)"}, "vibrations": "estimated", "desorption": {"log10_prefactor_per_second_at_400_C": 16.4, "log10_rate_constant_per_second": {"r²SCAN+rVV10": [7.2, 9.3, 10.5], "rev-vdW-DF2": [8.8, 10.5, 11.6], "optB88-vdW": [6.4, 8.7, 10.1], "spread": [2.4, 1.8, 1.5]}}}, "notes_on_the_results": {"doubts": ["The whole precursor binds more strongly once it has entered between the inhibitors, which is listed as a reaction.", "The bound precursor is partly or wholly an ion, with no bond to the face or the layer. Such ions repel, so this binding holds only for about one to a cell, and doesn't show that they would fill the sites. No hybrid checked that transfer of charge, which semilocal functionals tend to overstate."]}}, "Ta₂O₅": {"note": "These take the layer as given, though r²SCAN+rVV10 doesn't show it to stay at 400 or 550 °C.", "cell": "1.27 nm², with 142 atoms in the slab and its layer, 1×1 k-points and a cutoff of 540 eV", "whole_molecule": {"held_by": "bonding of its Mo to the face's O and hydrogen bonding of its O to the face's H", "shortest_distances_Å": {"its O to the face's H": 1.8, "its Mo to the face's O": 2.22}, "height_of_its_Mo_above_the_undisturbed_layer's_highest_heavy_atom_Å": -2.2, "bader_charge_of_the_bound_molecule_e": -0.12, "binding_energy_eV": {"r²SCAN+rVV10": -0.98, "rev-vdW-DF2": -0.81, "optB88-vdW": -0.98, "HSE06-D3(BJ)": -1.09, "ωB97M-V": -0.94, "spread": "0.28 eV (29%)"}, "vibrations": "estimated", "desorption": {"log10_prefactor_per_second_at_400_C": 17.8, "log10_rate_constant_per_second": {"r²SCAN+rVV10": [8.8, 10.8, 12.1], "rev-vdW-DF2": [10.5, 12.1, 13.2], "optB88-vdW": [8.8, 10.8, 12.1], "HSE06-D3(BJ)": [7.8, 10.0, 11.4], "ωB97M-V": [9.2, 11.1, 12.3], "spread": [2.7, 2.1, 1.8]}}}, "fastest_reaction_by_r²SCAN+rVV10_at_400_C": {"equation": "O–H* + MoO₂Cl₂ → O–MoO₂Cl* + HCl", "sort": "exchange of its Cl with the face's O–H", "lengths_at_its_top_Å": {"O–H, parting": 1.12, "H–Cl, forming": 1.64, "Mo–O, forming": 1.97}, "desorption_barrier_of_the_by_product_eV": {"r²SCAN+rVV10": 0.48, "rev-vdW-DF2": 0.4, "optB88-vdW": 0.46, "HSE06-D3(BJ)": 0.44, "ωB97M-V": 0.41, "spread": "0.08 eV (17%)"}, "vibrations": "calculated and estimated", "log10_prefactor_per_second_at_400_C": 13.2}, "other_reactions": [{"equation": "O–H* + MoO₂Cl₂ → O–MoOCl₂(OH)*", "r²SCAN+rVV10": {"reaction_energy_eV": -1.01}, "notes_on_the_results": {"doubts": ["At 400 °C its product mostly falls back."]}}, {"equation": "O–[C₅H₁₃O₂Si]* + MoO₂Cl₂ → O–MoOCl₂(O[C₅H₁₃O₂Si])*, where the inhibitor's group is in square brackets", "r²SCAN+rVV10": {"reaction_energy_eV": -0.73}, "notes_on_the_results": {"doubts": ["At 400 °C its product mostly falls back."]}}]}}, "precursor_on_a_layer_with_one_molecule_missing": {"Mo(110)": {"note": "These take the layer as given, though r²SCAN+rVV10 doesn't show it to stay at 250 or 400 or 550 °C.", "cell": "1.54 nm², with 138 atoms in the slab and its layer, 2×2 k-points and a cutoff of 540 eV", "not_searched": ["No further reaction was searched, since in the learned potential the precursor reacts freely with the face itself."], "whole_molecule": {"held_by": "bonding of its Mo to the face's Mo, bonding of its O to the face's Mo and bonding of its Cl to the face's Mo", "shortest_distances_Å": {"its O to the face's Mo": 2.04, "its Mo to the face's Mo": 2.45}, "height_of_its_Mo_above_the_undisturbed_layer's_highest_heavy_atom_Å": -3.2, "bader_charge_of_the_bound_molecule_e": -2.03, "binding_energy_eV": {"r²SCAN+rVV10": -5.41, "rev-vdW-DF2": -4.88, "optB88-vdW": -4.97, "spread": "0.53 eV (10%)"}, "vibrations": "estimated", "desorption": {"log10_prefactor_per_second_at_400_C": 18.2, "log10_rate_constant_per_second": {"r²SCAN+rVV10": [-32.9, -21.5, -14.3], "rev-vdW-DF2": [-27.8, -17.5, -11.0], "optB88-vdW": [-28.6, -18.2, -11.6], "spread": [5.1, 4.0, 3.3]}}}, "fastest_reaction_by_r²SCAN+rVV10_at_400_C": {"equation": "MoO₂Cl₂ → MoO₂Cl* + Cl*", "doubts": ["Some of these results are doubtful; see the notes after them."], "sort": "scission of its Mo–Cl bond", "lengths_at_its_top_Å": {"Mo–Cl, parting": 3.04}, "reaction_energy_eV": {"r²SCAN+rVV10": -5.64, "rev-vdW-DF2": -5.07, "optB88-vdW": -5.12, "spread": "0.57 eV (10%)"}, "vibrations": "from the clean face and estimated", "log10_prefactor_per_second_at_400_C": 13.2, "notes_on_the_results": {"doubts": ["By r²SCAN+rVV10 at 400 °C its product mostly falls back, so its rate rests on the assumed further step, and would be higher if that is quicker, as when its parts move apart on the metal or one of them desorbs.", "Its saddle wasn't followed down to the reactants and the products."]}}}, "Ta₂O₅": {"note": "These take the layer as given, though r²SCAN+rVV10 doesn't show it to stay at 400 or 550 °C.", "cell": "1.27 nm², with 122 atoms in the slab and its layer, 1×1 k-points and a cutoff of 540 eV", "not_searched": ["The products of addition of the face's O–H to its oxo ligand didn't keep their bonds as DFT relaxed them."], "whole_molecule": {"held_by": "bonding of its Mo to the face's O, hydrogen bonding of its O to the face's H and hydrogen bonding of its Cl to the face's H", "shortest_distances_Å": {"its Cl to the face's H": 2.34, "its O to the face's H": 1.75, "its Mo to the face's O": 2.14}, "height_of_its_Mo_above_the_undisturbed_layer's_highest_heavy_atom_Å": 0.5, "bader_charge_of_the_bound_molecule_e": -0.11, "binding_energy_eV": {"r²SCAN+rVV10": -1.18, "rev-vdW-DF2": -0.98, "optB88-vdW": -1.18, "HSE06-D3(BJ)": -1.31, "ωB97M-V": -1.2, "spread": "0.33 eV (28%)"}, "vibrations": "estimated", "desorption": {"log10_prefactor_per_second_at_400_C": 17.8, "log10_rate_constant_per_second": {"r²SCAN+rVV10": [6.7, 9.2, 10.7], "rev-vdW-DF2": [8.6, 10.6, 11.9], "optB88-vdW": [6.7, 9.2, 10.7], "HSE06-D3(BJ)": [5.4, 8.1, 9.9], "ωB97M-V": [6.4, 8.9, 10.5], "spread": [3.2, 2.5, 2.0]}}}, "fastest_reaction_by_r²SCAN+rVV10_at_400_C": {"equation": "O–H* + MoO₂Cl₂ → O–MoO₂Cl* + HCl", "doubts": ["Some of these results are doubtful; see the notes after them."], "sort": "exchange of its Cl with the face's O–H", "lengths_at_its_top_Å": {"O–H, parting": 2.8, "H–Cl, forming": 1.3, "Mo–O, forming": 1.93}, "vibrations": "calculated and estimated", "log10_prefactor_per_second_at_400_C": 13.2, "notes_on_the_results": {"doubts": ["Its saddle wasn't followed down to the reactants and the products.", "In the learned potential its products didn't keep the equation's bonds while they lay together on the surface, so only their energy apart is given."]}}, "other_reactions": [{"equation": "O–[C₅H₁₃O₂Si]* + MoO₂Cl₂ → O–MoO₂Cl* + [C₅H₁₃O₂Si]Cl, where the inhibitor's group is in square brackets", "doubts": ["Some of these results are doubtful; see the notes after them."], "notes_on_the_results": {"doubts": ["Its saddle wasn't followed down to the reactants and the products.", "Other bonds changed too, or an inhibitor was pushed up, and the energies include that."]}}]}}, "run_times": {"about": "Measured hours of all the calculations that this pair draws on, most of which other records share. A card is a GPU.", "programs": ["dft", "dft", "PET-MAD-S 1.6.0", "simple-dftd3 1.7"], "r²SCAN+rVV10": {"core_hours": 2506.79, "card_hours": 0.33}, "rev-vdW-DF2": {"core_hours": 245.57}, "optB88-vdW": {"core_hours": 226.35}, "HSE06-D3(BJ)": {"core_hours": 150.56, "card_hours": 0.17}, "ωB97M-V": {"core_hours": 558.5, "card_hours": 0.46}, "searches, and other runs": {"core_hours": 645.35, "card_hours": 0.38}}}